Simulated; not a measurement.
{"formula": "MgTiW(PO4)3", "space_group": "Cc", "property": "orbital make-up of the electronic states", "method": {"name": "r²SCAN+U (U = 1.4 eV on Ti and 3 eV on W), with Löwdin's projections of the states", "program": "our DFT code", "known_error": "In our tests on eleven compounds of Cr to Ni, VASP's U, which acts on other orbitals than our DFT code's, gave the d states 1 to 9 points more of the valence edge, in one made the lowest empty state another band's, and moved the d states' centre up by up to 0.4 eV and the anion's p down by up to 0.6 in the five where those were compared, while another choice of orbitals often changes a share by 10 to 60% of itself."}, "notes": ["Our DFT code projects the states on free atoms' orbitals, made orthogonal by Löwdin's method, and our own script averages over energy, so counts and shares are approximate.", "A shell's centre is the mean energy of the middle 80% of its filled states, over all its element's atoms, and its marks are the means around their 10% and 90% points. Its count includes its share of the bonds, so a formally empty shell has one too.", "What a shell has below the lowest energy that is counted, as in the 2s bands of N, O and F, is left out, so its count can be short.", "Energies are from the valence-band top, and states are counted down to −12 eV. A shell may have gaps between its marks, so its centre is a mean and needn't be a level. Weight in a distant band can pull a mark far out, and the centre too.", "The U lowers the filled states of the shell that it acts on and raises the empty ones, so these figures depend on its size.", "The shares of the highest filled and the lowest empty state are means over any states that are degenerate with them. Those within 0.3 eV can differ, since a flatter band nearby can outweigh that state.", "The rest of the states lies in shells that aren't named, such as most elements' outer s, or in no orbital, as between the atoms. Most metals' empty p shells aren't projected on, so their neighbours' counts and shares take in part of that weight.", "These states are calculated without spin–orbit coupling, which would split W 5d.", "The remaining notes are on the crystal's structure and ground state.", "The gap in r²SCAN+U may be too narrow, but a U on Mo or W can also open a gap in a crystal that is really a metal.", "The magnetic orders were compared without spin–orbit coupling, which is strong on W, and can change which is lowest.", "r²SCAN+U can choose the wrong magnetic order, or give one to a crystal that really has none.", "A U can give moments to a compound with one d electron that really has none, as it does the metal SrVO₃, and VO₂, whose ions really pair.", "With a U, an order of the d orbitals can distort a crystal far more than it really does."], "caution": "The crystal's structure or ground state is in some doubt; see the notes after the results.", "structure": {"cell": {"a": 14.649, "b": 8.663, "c": 8.592, "beta": 124.04}, "sites": [["Mg", "4a", 0, 0.2499, 0], ["Ti", "4a", 0.1433, 0.2502, 0.8672], ["W", "4a", 0.3556, 0.248, 0.6494], ["P", "4a", 0.0991, 0.3971, 0.4637], ["P", "4a", 0.2466, 0.0476, 0.258], ["P", "4a", 0.3957, 0.3977, 0.0578], ["O", "4a", 0.0126, 0.3264, 0.2654], ["O", "4a", 0.0805, 0.4277, 0.9484], ["O", "4a", 0.0867, 0.3374, 0.6152], ["O", "4a", 0.1564, 0.1508, 0.102], ["O", "4a", 0.1942, 0.0504, 0.8323], ["O", "4a", 0.2089, 0.3483, 0.4952], ["O", "4a", 0.2837, 0.3602, 0.018], ["O", "4a", 0.3036, 0.0518, 0.6877], ["O", "4a", 0.3415, 0.151, 0.4122], ["O", "4a", 0.4067, 0.3463, 0.9003], ["O", "4a", 0.4164, 0.4233, 0.5712], ["O", "4a", 0.4821, 0.3271, 0.2505]], "relaxed_in": "r²SCAN+U (U = 1.4 eV on Ti and 3 eV on W)", "starting_structure": "a calculated one from the Alexandria database"}, "values": {"filled_shells": {"Ti 3d": {"electrons_per_atom": 2.1, "centre_eV": -3.5, "lower_mark_eV": -8.6, "upper_mark_eV": 0.0}, "W 5d": {"electrons_per_atom": 3.5, "centre_eV": -5.09, "lower_mark_eV": -9.9, "upper_mark_eV": -1.1}, "P 3p": {"electrons_per_atom": 1.0, "centre_eV": -7.87, "lower_mark_eV": -9.2, "upper_mark_eV": -5.0}, "O 2p": {"electrons_per_atom": 5.1, "centre_eV": -5.64, "lower_mark_eV": -9.3, "upper_mark_eV": -3.3}}, "shares_within_0.3_eV_of_the_valence_band_top_percent": {"Ti 3d": 84, "O 2p": 11, "P 3p": 1, "W 5d": 1, "the rest": 4}, "shares_within_0.3_eV_of_the_conduction_band_bottom_percent": {"W 5d": 73, "O 2p": 19, "P 3p": 2, "Ti 3d": 1, "the rest": 4}, "shares_of_the_highest_filled_state_percent": {"Ti 3d": 84, "O 2p": 11, "P 3p": 1, "W 5d": 1, "the rest": 3}, "shares_of_the_lowest_empty_state_percent": {"W 5d": 74, "O 2p": 17, "P 3p": 4, "Ti 3d": 1, "the rest": 5}, "other_spins_edge_below_the_valence_band_top_eV": 0.85, "other_spins_edge_above_the_conduction_band_bottom_eV": 0.84, "top_and_bottom_have_opposite_spins": true}, "ground_state": {"method": "r²SCAN+U", "program": "our DFT code", "energy_above_hull_meV_per_atom": 35, "magnetic_order": "ferrimagnetic", "kind_of_order_is_decided_in_this_method": false}, "notes_on_the_results": {"notes": ["The remaining notes are on the crystal's structure and ground state.", "The crystal's relaxation began in space group R3c with 36 atoms in the primitive cell, and didn't keep that symmetry.", "The lowest calculated mixture of competing phases rests on the fitted energy of W, with which that metal's compounds are usually off by 0.1 eV for each of its atoms, and seldom by over 0.3. Alloys and other metal-rich compounds of W are left out in r²SCAN+U, and one of them might lower the mixture.", "The magnetic order is undecided, since the lowest states are too close to rank with confidence.", "The gap depends on the order: in r²SCAN+U and on the same k-points, another state, with opposed spins and no net moment, has a gap that is 0.07 eV wider.", "The electrons with a U may settle in several states, and this is the lowest that a search found in this cell."]}, "run_times": {"this_property": ["Our DFT code, r²SCAN+U single point with density of states (36 atoms, 4×4×4 k-mesh, 8×8×8 k-mesh for the density of states, spin-polarised): 12 min on 16 vCPUs (AMD EPYC)."]}}